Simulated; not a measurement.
{"formula": "CuScOTe", "space_group": "P4/nmm", "property": "dielectric response", "method": {"name": "r²SCAN perturbation theory, at 0 K", "program": "dft"}, "notes": ["In our tests on crystals that have gaps under 1.5 eV and no Pb or Bi, the electronic permittivity was up to 40% off.", "Our six compounds of Cu had electronic permittivities 15 to 38% too high.", "The indices and the reflectance, at normal incidence, hold well below the gap and above the vibrations, and the polarisability is by Clausius and Mossotti's relation. A single permittivity is a mean over directions, and the single index and the reflectance follow from the mean electronic permittivity. The principal indices are listed lowest first, and the birefringence is their spread.", "Tensors have x along a and y in the plane of a and b, and a Born tensor is that of the atom at its site's listed position, with a row for each direction of the field.", "The listed frequencies are harmonic, at Γ and transverse, with each degenerate set given once. Stability away from Γ wasn't calculated.", "The values leave out spin–orbit coupling.", "The remaining notes are on the crystal's structure and ground state.", "r²SCAN puts Cu's and Ag's filled d levels too high, so such a compound's gap is typically 0.6 to 1.1 eV too narrow, and can close."], "caution": "Some of these results are doubtful; see the notes after them.", "structure": {"origin_choice": 2, "cell": {"a": 3.794, "c": 9.343}, "sites": [["Cu", "2a", 0.75, 0.25, 0], ["Sc", "2c", 0.25, 0.25, 0.3984], ["O", "2b", 0.75, 0.25, 0.5], ["Te", "2c", 0.25, 0.25, 0.802]], "relaxed_in": "r²SCAN", "starting_structure": "a calculated one from the Open Quantum Materials Database"}, "values": {"static_permittivity": 31.6, "electronic_permittivity": 10.6, "ionic_permittivity": 21.1, "refractive_index": 3.25, "principal_refractive_indices": [3.124, 3.311, 3.311], "birefringence": 0.187, "reflectance_below_the_gap": 0.28, "electronic_polarisability_Å3_per_formula_unit": 12.2, "static_permittivity_tensor": [[36.9, 0, 0], [0, 36.9, 0], [0, 0, 21.1]], "electronic_permittivity_tensor": [[11.0, 0, 0], [0, 11.0, 0], [0, 0, 9.76]], "born_charges_e": [{"site": "Cu", "mean": 0.85, "tensor": [[0.84, 0, 0], [0, 0.84, 0], [0, 0, 0.86]]}, {"site": "Sc", "mean": 4.88, "tensor": [[4.8, 0, 0], [0, 4.8, 0], [0, 0, 5.04]]}, {"site": "O", "mean": -3.49, "tensor": [[-3.22, 0, 0], [0, -3.22, 0], [0, 0, -4.03]]}, {"site": "Te", "mean": -2.24, "tensor": [[-2.42, 0, 0], [0, -2.42, 0], [0, 0, -1.88]]}], "infrared_active_frequencies_cm-1": [51, 103, 131, 169, 360, 457], "permittivity_that_each_adds": [9.55, 3.62, 0.97, 1.17, 4.1, 1.66], "other_optical_frequencies_cm-1": [73, 119, 140, 147, 207, 301, 345, 519], "highest_polar_longitudinal_frequency_cm-1": 566}, "ground_state": {"method": "r²SCAN", "program": "dft", "energy_above_hull_meV_per_atom": 100, "magnetic_order": "none"}, "notes_on_the_results": {"notes": ["The least direct gap is only 1.14 eV in r²SCAN, whose gaps are usually too narrow, so the electronic permittivity and the figures that grow with it may be too large. In our tests r²SCAN's ε∞ was 7% above measurement in GaAs, but 29% in Cu₂O, whose band edge has d states.", "Of the 21.1 that the ions add to the mean permittivity, 9.55 comes from the vibration at 51 cm⁻¹ (kinetic energy 57% Sc, 18% Cu and 17% O), 4.10 from that at 360 cm⁻¹ (77% O and 23% Sc) and 3.62 from that at 103 cm⁻¹ (56% Cu and 41% Te). The polar vibrations' mean frequency, weighted by what each adds and taken over inverse squares, is 71 cm⁻¹.", "The lowest optical vibration's kinetic energy is 57% Sc, 18% Cu and 17% O, and the highest one's 100% O.", "The structure's symmetry forbids piezoelectricity."], "on_the_method": {"known_error": "In our tests against measurements, in r²SCAN, electronic permittivities over 5, in transition metals' compounds, were typically 16% too high (12 crystals), and static ones from 20 to 40 were 16% off (20, mostly measured at room temperature)."}}, "run_times": {"this_property": ["r²SCAN DFPT Γ-point phonons, permittivity and Born charges with their ground state (8 atoms, 192 k-points, 720-point k-mesh for the density and further k-points of its own for the field's response): 97 s on 16 vCPUs (Intel Xeon).", "r²SCAN DFPT Γ-point phonons with their ground state (8 atoms, 648 k-points): 65 s on 16 vCPUs (Intel Xeon).", "Together these used 43 vCPU-minutes."]}}